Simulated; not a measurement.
{"formula": "Sc3Mg2Ru", "space_group": "P4/mmm", "property": "plasma frequency and Fermi velocity", "method": {"name": "r²SCAN", "program": "The DFT code and BoltzTraP2 26.3.1", "known_error": "In our tests on 28 metals, its plasma frequencies missed the measured ones by 13% in the median and were mostly too high, most of all in the magnets Fe and FeSn, at 1.7 and 2.6 times the measured."}, "notes": ["BoltzTraP2 interpolated the bands from 164 irreducible k-points. The sums over the Fermi surface are at 300 K, without spin–orbit coupling. The plasma frequency is Drude's, unscreened. All electrons are taken to have one mean free path λ, which isn't calculated. Correlations that make electrons heavier are left out."], "structure": {"cell": {"a": 3.253, "c": 12.044}, "sites": [["Sc", "1a", 0, 0, 0], ["Sc", "2g", 0, 0, 0.3745], ["Mg", "2h", 0.5, 0.5, 0.1821], ["Ru", "1d", 0.5, 0.5, 0.5]], "relaxed_in": "r²SCAN", "starting_structure": "a calculated one from the Alexandria database"}, "values": {"plasma_frequency_eV": 3.24, "rms_fermi_velocity_1e5_m_per_s": 4.61, "resistivity_times_mean_free_path_1e-16_ohm_m2": 22.6, "lowest_plasma_frequency_eV": 2.88, "highest_plasma_frequency_eV": 3.41, "resistivity_times_mean_free_path_along_best_axis_1e-16_ohm_m2": 20.8, "resistivity_times_mean_free_path_along_worst_axis_1e-16_ohm_m2": 27.2}, "ground_state": {"method": "r²SCAN", "program": "dft", "energy_above_hull_meV_per_atom": 0, "magnetic_order": "none"}, "notes_on_the_results": {"notes": ["The plasma frequency is 3.41 eV in the ab plane and 2.88 along c, with a root mean square of 3.24. On their own k-mesh, these sums have 0.40 states per eV and atom at the Fermi level.", "The resistivity times λ is 20.8 × 10⁻¹⁶ Ω m² in the ab plane and 27.2 along c, with a harmonic mean of 22.6."]}, "run_times": {"this_property": ["r²SCAN single point with band energies, 2 runs (6 atoms, 392 k-points): 12 s (bands at 72 k-points) and 17 s (bands at 164 k-points) on 4 vCPUs (AMD EPYC).", "r²SCAN single point with band energies (6 atoms, 392 k-points, bands at 320 k-points): 9 s on 16 vCPUs (AMD EPYC).", "BoltzTraP2, band interpolation and Boltzmann transport, 2 runs (6 atoms): 6 s (6 bands, 72 irreducible k-points) and 7 s (7 bands, 164 irreducible k-points) on 4 vCPUs (AMD EPYC).", "Together these used 5.2 vCPU-minutes."]}}